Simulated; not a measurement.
{"formula": "Be4Te3Se", "space_group": "P-4m2", "property": "point defect", "of": {"defect": "Se on Te's site", "site": ["Te", "2f", 0.5, 0.5, 0.2595]}, "method": {"name": "HSE06 supercell at one k-point, with the atoms held where r²SCAN left them after a search in PBEsol, and corrected for its size", "program": "VASP 6.6.1, with our DFT code for the band gap and the permittivities, and pydefect 0.10.1 for the correction"}, "notes": ["An electron that might trap itself beside it wasn't sought. Only the nearest neighbours are listed, so longer bonds may be left out.", "The remaining notes are on the crystal's structure and ground state.", "The gap in r²SCAN is typically 20 to 30% too narrow, by our tests.", "With spin–orbit coupling a gap in r²SCAN is usually too narrow, so it needn't be nearer the real one than the gap without."], "caution": "Some of these results are doubtful; see the notes after them.", "structure": {"cell": {"a": 3.92, "c": 11.049}, "sites": [["Be", "2g", 0, 0.5, 0.13], ["Be", "2g", 0, 0.5, 0.6103], ["Te", "1a", 0, 0, 0], ["Te", "2f", 0.5, 0.5, 0.2595], ["Se", "1d", 0, 0, 0.5]], "relaxed_in": "r²SCAN", "starting_structure": "a calculated one, made by putting other elements into a structure from the Materials Project or the Crystallography Open Database and relaxing it with the learned potential PET-OMat"}, "values": {"host_band_gap_eV": 2.63, "stable_charges": [0], "transition_levels": []}, "ground_state": {"method": "r²SCAN", "program": "our DFT code", "energy_above_hull_meV_per_atom": 28, "magnetic_order": "none"}, "notes_on_the_results": {"notes": ["Charges from +2 to −2 were calculated, in a supercell of 64 atoms whose images lie 11.1 Å apart. There, at one mean-value k-point, away from Γ, VASP relaxed 13 defect structures with PBEsol, and then, with r²SCAN, the best at each charge that the defect held. A relaxation stops, often at its first step in the second functional, once it is predicted to gain under 4 meV more in the first or 8 meV in the second, and that gain is counted. One that runs out of steps may have up to 50 meV left. The size correction (after Kumagai and Oba) uses a static permittivity of 8.1 to 8.2 by axis. Of two sites it is on the one that is lowest at a charge of 0, by 0.02 eV in PBEsol. Its other charges were started only there, and on another site its levels may differ.", "VASP then ran HSE06 on one of the defect's structures and on the perfect cell, with the atoms held. Those are the states that were stable in r²SCAN or might become so, and the hybrid hasn't tested any other charge. The valence-band top is the perfect cell's highest level, moved by r²SCAN's step from its k-point to the true top, and the gap of 2.6 eV is HSE06's by our DFT code. These values leave out spin–orbit coupling, which narrows the ground state's gap by 0.28 eV.", "The defect is neutral at every Fermi level, with no level found in the gap. No positive state was found to be stable in the gap. No negative state was found to be stable in the gap.", "Counting from the valence-band top, the study from r²SCAN's energies, in the same gap, has no level in the gap.", "At a charge of 0, it has 4 Be at 2.28 Å, where Te had 4 Be at 2.43 Å.", "HSE06 often makes so wide a gap too narrow, by a few tenths of an eV or, in the widest, by over 2 eV, so levels may lie further from one edge or both than is given, and one just inside the true gap may be missed."], "on_the_method": {"known_error": "This sort of defect wasn't checked systematically, but donors' levels deeper than 0.1 eV were 0.3 eV from measured ones on average, and anion vacancies' 0.5 eV."}}, "run_times": {"this_property": ["Our DFT code, r²SCAN single point (8 atoms, 50 k-points): 6 s on 4 vCPUs (AMD EPYC).", "Our DFT code, HSE06 single point with band energies (8 atoms, 50 k-points, bands at 3 k-points): 40 s on 16 vCPUs (AMD EPYC).", "Our DFT code, r²SCAN single point with band energies (8 atoms, 128 k-points, bands at 4 k-points): 10 s on 4 vCPUs (AMD EPYC).", "Our DFT code, r²SCAN DFPT Γ-point phonons, permittivity and Born charges with their ground state (8 atoms, 100 k-points, further k-points of its own for the field's response): 30 s on 16 vCPUs (AMD EPYC).", "pydefect, finite-size charge corrections, 10 runs: 3 s each on 4 vCPUs (AMD EPYC), summing to 30 s.", "Its runs, timed or not, include those on the perfect crystal, and the semilocal search for the defect's structures."]}}